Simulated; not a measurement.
{"material": "amorphous SiO₂/largely crystalline HfO₂ with an oxide layer of 75% Al and 25% Po", "family": "dipole layers between amorphous silica and largely crystalline hafnia", "design": {"dopant": "Po", "codopant": "Al", "share": 75}, "added_cations_1e14_per_cm2": {"Al": 5.44, "Po": 1.81}, "method": "Learned potentials made this structure. NEP89 quenched the two films, and PET-MAD relaxed them, and then, with every mass set to 25 u, melted the middle of the stack at 5000 K, held it at 3200 K for 4.5 ps, cooled it to 1400 K in 9 ps and then to 100 K, and relaxed it. r²SCAN at 500 eV (PAW, Γ point, dipole correction) then relaxed it for up to 12 steps, towards 0.12 eV/Å. Atoms tagged 0 stayed where the potentials put them, and those tagged 2 moved as one body. The undoped stacks' and crystalline oxides' values were calculated beforehand in the DFT code, with the same PAW files. A threshold shift is the vacuum step of a blank, which is the same stack with a layer of HfO₂, less this stack's.", "check_against_measurements": "This method missed its check: for six elements, differences between mean shifts were 0.32 V off, where 0.25 was allowed and predicting no change gives 0.44. That supports a large change's direction, and not its size. The other quantities are unchecked. Measured with Al alone, in other stacks: +40 mV for each 10¹⁴/cm² (Suarez-Segovia et al., IEEE Electron Device Letters), and +0.12 V for 0.56 nm of its oxide (Zheng et al., IEEE Transactions on Electron Devices, 2022). No measured shift was compared for Po.", "limits": "There is no silicon channel, gate metal or fixed charge, and the layer was put at the interface by hand. The potentials have no explicit long-range electrostatics. PET-MAD's energies favour large dipoles more than r²SCAN's do, so it probably exaggerates differences between layers. The slab's free faces can set its gap. The melt's height is fixed by an assumed volume for each oxide, which the added thickness mostly repeats.", "note": "This is one small glass. Its step scatters from glass to glass by 0.6 to 1.2 V, depending on the layer, so only the mean of many is a prediction. A state's shares are as the DFT code divides it among the atoms, and another division would give other shares.", "zero_of_the_shifts": "The blank only adds HfO₂ to HfO₂, which should shift nothing, yet its vacuum step lies 0.26 ± 0.05 V from that of the stack with no layer, for an unknown cause. So the zero of these shifts is unsure by about that much, and those from the blank were mostly more negative than the measured ones.", "threshold_shift_of_all_cells_V": {"mean": -0.368, "standard_error": 0.079, "cells": 126, "mean_from_the_stack_with_no_layer": -0.106}, "r2SCAN": {"vacuum_step_hafnia_less_silica_eV": -1.313, "slab_gap_eV": 1.515, "highest_filled_state_shares": {"O": 0.94, "Si": 0.01, "Hf": 0.0, "Al": 0.04, "Po": 0.0}, "lowest_empty_state_shares": {"O": 0.43, "Si": 0.02, "Hf": 0.0, "Al": 0.01, "Po": 0.53}, "threshold_shift_V": -0.304, "largest_force_left_eV_per_angstrom": 0.403, "dopants": {"Al": {"effective_coordination_number": 4.2, "oxygen_bond_angstrom": 1.82, "share_of_its_oxygens_on_Si": 0.6, "share_of_its_oxygens_on_Hf": 0.45}, "Po": {"effective_coordination_number": 3.86, "oxygen_bond_angstrom": 2.144, "share_of_its_oxygens_on_Si": 0.5, "share_of_its_oxygens_on_Hf": 0.38}}, "Si_O_Si_bridges": 39, "oxygens_on_one_Si": 18, "O_O_bonds": 0}, "structure_from_the_learned_potentials": {"cell_angstrom": [10.5, 10.5, 28.0], "elements": "O O O O Si O Si O O O O O Si O O Si Si Si O Si Si O O O Si O Si O O Si O O O Si O O O O O Si Si O O Si O O O O O Si Si O O O O O O Si Si O Si O O O Si Si O O Si O O Si O O Hf Hf O O O O O O O O O Hf Hf O Hf O Hf Hf Hf Hf O O Hf O Hf O O O O O O O O Hf Hf O Hf Hf Hf O O O Hf O O O O O O Hf O Hf O O O O O O Hf Hf O O O Hf O O O O Hf Hf O O O O O O Al Po O Al O O O O O Al Po Al Al Al O", "tags": "101100001101111010111001000011101101111100010001011101000000111001010010112112121122211212111222212212111212222211222221211211111212212111122212111111111111111111111", "positions_angstrom": [[2.6, 7.736, 10.27], [8.443, 6.073, 7.649], [4.401, 4.558, 12.564], [6.561, 6.028, 11.911], [9.724, 2.888, 8.13], [2.887, 0.908, 7.834], [4.263, 3.494, 6.802], [10.034, 6.24, 5.639], [2.015, 5.208, 10.162], [1.279, 10.056, 14.39], [4.219, 4.968, 6.136], [8.678, 6.434, 10.266], [3.569, 1.787, 9.056], [4.221, 7.13, 12.745], [0.487, 2.159, 15.319], [7.697, 0.242, 5.66], [2.584, 1.172, 11.758], [8.454, 5.959, 6.016], [7.156, 1.827, 10.961], [4.486, 7.412, 14.338], [4.934, 5.908, 11.874], [3.634, 6.554, 7.997], [2.22, 6.694, 5.833], [0.645, 9.296, 9.975], [1.938, 1.7, 6.748], [7.77, 4.581, 5.425], [6.352, 8.117, 5.919], [4.83, 7.526, 5.775], [7.688, 4.112, 9.665], [6.155, 0.563, 10.568], [2.474, 10.083, 11.597], [3.028, 2.708, 6.046], [8.91, 8.763, 8.735], [8.679, 5.31, 9.075], [8.655, 2.882, 6.943], [9.192, 1.95, 9.338], [8.534, 1.417, 15.499], [2.198, 9.779, 16.889], [3.91, 1.554, 12.576], [1.656, 8.75, 11.107], [7.491, 9.409, 8.303], [9.236, 10.458, 5.216], [0.541, 7.594, 7.734], [2.587, 9.887, 15.329], [6.641, 9.567, 5.187], [3.904, 3.24, 8.395], [10.012, 4.357, 8.765], [6.818, 9.964, 9.643], [6.643, 8.289, 7.502], [3.128, 6.345, 9.596], [8.357, 2.806, 10.442], [6.308, 0.362, 14.299], [7.672, 0.173, 7.294], [2.011, 4.253, 14.08], [0.144, 10.117, 7.501], [0.609, 8.67, 5.332], [5.844, 3.1, 6.631], [0.024, 8.908, 8.582], [0.727, 7.261, 6.133], [7.322, 1.73, 5.108], [8.01, 6.766, 11.728], [2.525, 1.958, 10.324], [3.55, 0.701, 15.22], [1.306, 0.767, 5.576], [0.179, 10.134, 5.871], [7.155, 0.66, 15.711], [0.671, 2.4, 7.549], [7.803, 8.298, 12.266], [3.73, 6.478, 6.4], [7.495, 7.1, 5.373], [4.899, 1.113, 9.721], [7.357, 3.101, 6.014], [7.926, 1.596, 18.636], [2.583, 5.219, 18.976], [7.664, 7.101, 22.464], [1.564, 3.491, 18.789], [10.458, 7.138, 17.418], [8.811, 1.851, 22.892], [4.294, 5.924, 15.08], [9.138, 3.602, 21.079], [9.629, 5.284, 15.511], [10.492, 8.873, 19.216], [3.561, 5.347, 22.89], [1.164, 3.598, 20.886], [1.125, 8.85, 22.845], [1.268, 0.036, 18.701], [9.287, 5.374, 17.633], [8.813, 8.849, 22.892], [6.783, 3.433, 18.721], [6.412, 3.603, 20.88], [3.894, 8.687, 17.754], [4.249, 2.054, 17.003], [1.375, 7.056, 18.815], [7.664, 3.601, 22.466], [3.567, 8.854, 22.889], [6.371, 8.852, 22.834], [5.003, 8.853, 21.359], [7.431, 9.877, 16.692], [10.255, 8.851, 21.37], [3.566, 1.851, 22.888], [9.509, 8.236, 14.931], [3.883, 3.601, 21.071], [2.768, 3.784, 16.715], [8.219, 3.655, 17.26], [5.941, 8.151, 14.303], [3.887, 7.102, 21.079], [8.003, 6.983, 17.073], [5.003, 1.853, 21.359], [7.667, 0.1, 22.466], [1.122, 1.852, 22.847], [10.254, 1.852, 21.371], [2.416, 3.6, 22.469], [6.458, 0.112, 18.623], [2.515, 8.85, 19.194], [9.136, 7.104, 21.074], [6.366, 5.352, 22.836], [2.416, 7.101, 22.47], [6.413, 7.1, 20.878], [1.166, 7.104, 20.885], [5.191, 5.533, 19.25], [3.886, 0.104, 21.072], [5.262, 3.8, 17.422], [7.791, 8.849, 18.934], [2.421, 0.1, 22.471], [3.455, 8.526, 15.011], [9.179, 8.772, 17.496], [5.292, 8.791, 19.272], [0.138, 1.897, 19.153], [5.353, 1.88, 19.188], [1.119, 5.355, 22.838], [7.749, 5.334, 19.027], [8.809, 5.354, 22.889], [5.0, 5.35, 21.361], [4.042, 5.47, 17.522], [6.37, 1.854, 22.833], [5.252, 7.166, 17.284], [4.661, 0.012, 17.548], [6.642, 7.072, 18.775], [2.709, 7.036, 17.297], [9.139, 0.101, 21.08], [1.165, 0.1, 20.89], [6.414, 0.1, 20.88], [9.463, 2.027, 17.176], [10.25, 5.354, 21.365], [4.536, 5.996, 10.326], [9.612, 0.058, 13.246], [4.602, 2.926, 14.9], [9.069, 6.099, 12.804], [1.264, 1.868, 12.542], [5.772, 10.252, 11.904], [0.295, 1.099, 13.943], [8.33, 6.563, 14.729], [9.5, 3.37, 11.514], [6.579, 9.313, 13.103], [6.207, 1.583, 16.623], [10.197, 0.066, 17.335], [0.048, 5.315, 19.262], [0.81, 8.181, 12.358], [2.585, 1.747, 18.356], [10.382, 9.043, 13.572], [1.014, 4.079, 11.779], [3.839, 4.372, 14.2], [4.734, 1.385, 14.055], [1.296, 3.68, 15.629], [0.293, 3.772, 17.2]]}, "structure_after_r2SCAN": {"cell_angstrom": [10.5, 10.5, 28.0], "elements": "O O O O Si O Si O O O O O Si O O Si Si Si O Si Si O O O Si O Si O O Si O O O Si O O O O O Si Si O O Si O O O O O Si Si O O O O O O Si Si O Si O O O Si Si O O Si O O Si O O Hf Hf O O O O O O O O O Hf Hf O Hf O Hf Hf Hf Hf O O Hf O Hf O O O O O O O O Hf Hf O Hf Hf Hf O O O Hf O O O O O O Hf O Hf O O O O O O Hf Hf O O O Hf O O O O Hf Hf O O O O O O Al Po O Al O O O O O Al Po Al Al Al O", "tags": "101100001101111010111001000011101101111100010001011101000000111001010010112112121122211212111222212212111212222211222221211211111212212111122212111111111111111111111", "positions_angstrom": [[2.979, 7.814, 10.177], [8.443, 6.073, 7.649], [4.838, 4.458, 12.408], [6.938, 5.975, 11.805], [9.724, 2.888, 8.13], [2.887, 0.908, 7.834], [4.263, 3.494, 6.802], [10.034, 6.24, 5.639], [2.237, 5.288, 10.241], [1.656, 10.066, 14.27], [4.219, 4.968, 6.136], [8.925, 6.487, 10.128], [3.556, 1.8, 9.038], [4.615, 7.062, 12.452], [1.052, 2.221, 15.09], [7.697, 0.242, 5.66], [2.59, 1.224, 11.669], [8.454, 5.959, 6.016], [7.13, 1.898, 10.92], [4.905, 7.346, 14.02], [5.319, 5.785, 11.689], [3.634, 6.554, 7.997], [2.22, 6.694, 5.833], [0.76, 9.152, 9.948], [1.938, 1.7, 6.748], [7.77, 4.581, 5.425], [6.352, 8.117, 5.919], [4.83, 7.526, 5.775], [7.709, 4.171, 9.678], [6.155, 0.637, 10.528], [2.605, 10.137, 11.428], [3.028, 2.708, 6.046], [8.911, 8.812, 8.775], [8.716, 5.316, 9.049], [8.655, 2.882, 6.943], [9.191, 1.99, 9.36], [9.325, 1.377, 15.08], [2.941, 9.766, 16.575], [3.914, 1.714, 12.362], [1.921, 8.719, 10.992], [7.491, 9.409, 8.303], [9.236, 10.458, 5.216], [0.541, 7.594, 7.734], [3.094, 9.798, 14.965], [6.641, 9.567, 5.187], [3.904, 3.24, 8.395], [10.012, 4.357, 8.765], [6.794, 9.966, 9.643], [6.643, 8.289, 7.502], [3.374, 6.341, 9.605], [8.381, 2.868, 10.491], [7.02, 0.31, 14.019], [7.672, 0.173, 7.294], [2.281, 4.308, 13.519], [0.144, 10.117, 7.501], [0.609, 8.67, 5.332], [5.844, 3.1, 6.631], [0.024, 8.908, 8.582], [0.727, 7.261, 6.133], [7.322, 1.73, 5.108], [8.3, 6.831, 11.582], [2.454, 2.047, 10.232], [4.219, 0.436, 14.728], [1.306, 0.767, 5.576], [0.179, 10.134, 5.871], [7.905, 0.636, 15.346], [0.671, 2.4, 7.549], [8.027, 8.374, 11.957], [3.73, 6.478, 6.4], [7.495, 7.1, 5.373], [4.847, 1.112, 9.7], [7.357, 3.101, 6.014], [8.721, 1.584, 18.307], [3.406, 5.128, 18.448], [8.512, 7.05, 22.102], [2.363, 3.454, 18.498], [11.23, 7.076, 17.072], [9.66, 1.8, 22.53], [4.864, 5.868, 14.777], [9.986, 3.552, 20.717], [10.46, 5.182, 15.162], [11.332, 8.83, 18.827], [4.409, 5.297, 22.527], [2.012, 3.548, 20.524], [1.973, 8.8, 22.482], [2.046, -0.008, 18.33], [10.09, 5.319, 17.385], [9.661, 8.798, 22.53], [7.442, 3.447, 18.33], [7.26, 3.552, 20.517], [4.704, 8.698, 17.405], [5.008, 1.943, 16.402], [2.182, 7.054, 18.442], [8.512, 3.55, 22.103], [4.415, 8.804, 22.526], [7.219, 8.802, 22.471], [5.851, 8.802, 20.996], [8.228, 9.886, 16.354], [11.103, 8.801, 21.008], [4.414, 1.801, 22.526], [10.04, 8.1, 14.751], [4.731, 3.55, 20.709], [3.456, 3.947, 15.758], [8.958, 3.644, 16.906], [6.306, 8.155, 14.084], [4.736, 7.051, 20.717], [8.765, 6.884, 16.771], [5.851, 1.802, 20.996], [8.515, 0.049, 22.103], [1.97, 1.802, 22.484], [11.103, 1.801, 21.009], [3.265, 3.549, 22.106], [7.268, 0.111, 18.28], [3.345, 8.85, 18.852], [9.984, 7.054, 20.711], [7.214, 5.301, 22.474], [3.265, 7.05, 22.107], [7.262, 7.049, 20.515], [2.014, 7.053, 20.523], [6.057, 5.38, 18.812], [4.734, 0.053, 20.71], [5.868, 3.702, 16.976], [8.602, 8.794, 18.569], [3.269, 0.05, 22.108], [3.737, 8.356, 14.569], [9.948, 8.736, 17.13], [6.108, 8.764, 18.895], [0.951, 1.839, 18.798], [6.187, 1.831, 18.872], [1.967, 5.305, 22.475], [8.588, 5.285, 18.742], [9.657, 5.303, 22.526], [5.848, 5.3, 20.998], [4.808, 5.467, 16.983], [7.219, 1.803, 22.47], [6.036, 7.132, 16.92], [5.481, 0.003, 17.11], [7.425, 7.011, 18.427], [3.498, 7.076, 16.947], [9.987, 0.05, 20.717], [2.013, 0.049, 20.527], [7.262, 0.05, 20.517], [10.241, 2.021, 16.915], [11.099, 5.304, 21.002], [4.841, 5.893, 10.148], [9.976, -0.136, 13.041], [5.255, 2.684, 14.417], [9.485, 6.244, 12.58], [1.262, 1.875, 12.414], [5.826, 10.445, 11.994], [0.339, 1.09, 13.935], [8.968, 6.378, 14.56], [9.484, 3.38, 11.582], [6.954, 9.335, 12.938], [7.049, 1.624, 16.288], [10.931, 0.041, 16.992], [0.902, 5.297, 18.94], [1.27, 8.038, 12.283], [3.367, 1.839, 17.803], [10.898, 8.983, 13.44], [1.176, 4.059, 11.676], [4.251, 4.196, 14.045], [5.201, 1.188, 13.422], [1.693, 3.845, 15.199], [1.066, 3.777, 16.958]]}, "run_times": ["melt and quench of 2 cells with the learned potential PET-MAD, 64 runs (165 atoms): 3,810 to 7,407 s each on 4 vCPUs (AMD EPYC).", "r²SCAN relaxation, 127 runs (165 atoms): 298 to 1,766 s each on 16 vCPUs (AMD EPYC, Intel Xeon).", "HSE06 single point, 4 runs (165 atoms): 636 to 881 s each on 16 vCPUs (AMD EPYC, Intel Xeon)."]}